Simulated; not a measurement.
{"formula": "ScTiCuGa", "space_group": "F-43m", "property": "altermagnetism and spin splitting", "method": {"name": "r²SCAN", "program": "dft", "known_error": "Its classing of a given order agreed with a second analysis for all 137 antiferromagnets in our tests, so it is as sure as the calculated order and structure."}, "notes": ["The remaining notes are on the crystal's structure and ground state.", "r²SCAN can give a metal moments that are too large, or that the real one lacks, and can choose the wrong order."], "caution": "The crystal's structure or ground state is in some doubt; see the notes after the results.", "structure": {"cell": {"a": 6.417}, "sites": [["Sc", "4a", 0, 0, 0], ["Ti", "4b", 0.5, 0.5, 0.5], ["Cu", "4c", 0.25, 0.25, 0.25], ["Ga", "4d", 0.75, 0.75, 0.75]], "relaxed_in": "r²SCAN", "starting_structure": "a calculated one from the Open Quantum Materials Database"}, "values": {"is_altermagnet": false, "largest_spin_moment_within_a_sphere_μB": 1.0}, "ground_state": {"method": "r²SCAN", "program": "dft", "energy_above_hull_meV_per_atom": 80, "magnetic_order": "antiferromagnetic"}, "notes_on_the_results": {"notes": ["In the calculated order, spins are opposed in 2/3 of the Ti–Ti pairs at 4.54 Å and in none at 6.42 Å. The real crystal's pattern can be another.", "It isn't an altermagnet, since a translation takes one spin's atoms to the other's, which makes the two spins' bands the same at every k-point. None of the orders that were searched is one.", "The remaining notes are on the crystal's structure and ground state.", "In its magnetic order, a distortion strains the crystal by up to 1.4%, which is averaged out in the structure that is given."]}}